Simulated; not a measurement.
{"reaction": "Ta(NtBu)(NEt2)3 + H2 → Ta(NtBu)H(NEt2)2 + HNEt2", "what": "Exchange of NEt2 in (tert-butylimido)tris(diethylamido)tantalum (TBTDET) with H2, in the gas", "ligands": {"NtBu": "tert-butylimido", "NEt2": "diethylamido"}, "about": "Each species is calculated as one uncharged molecule in vacuum, in its lowest form found, whatever its form in a real solid, liquid or vapour. Molecules are chosen to fill series, and some have never been made.", "series": ["Exchange of X in Ta(NtBu)X3 with H2, in the gas", "Exchange of NEt2 in Ta(NtBu)(NEt2)3 with a co-reactant, in the gas"], "method": {"program": "The DFT code, in Gaussian basis sets, with all electrons and scalar relativity (X2C).", "structures": "Shapes, conformers and spins were searched with the learned potential OrbMol-v2. The lowest few of each spin were then relaxed in PBE0-D3(BJ), which also gave the harmonic vibrations. That used x2c-TZVPPall on C and H, and the energies' basis on other atoms.", "energies": "Single points on those structures, each with a search for lower electronic states, in x2c-TZVPPall (quadruple zeta from K on) with added diffuse functions, and with no counterpoise correction. Open shells are unrestricted, and so is a singlet where that lowers it. Each species has the spin that is lowest in ωB97M-V, which is the main method. ωB97M(2) is a double hybrid.", "thermal_terms": "An ideal gas at 1 bar, of rigid rotors with PBE0-D3(BJ)'s unscaled harmonic vibrations. The entropy of modes under about 100 cm⁻¹ is damped by Grimme's formula. Only one conformer counts, so entropies and free energies of floppy molecules are rough. All the methods share these terms, and the spin–orbit shift.", "charges_and_bond_orders": "Intrinsic charges and spin populations come from the DFT code's own form of intrinsic atomic orbitals, and bond orders are Wiberg–Mayer indices in similar orbitals.", "spin_orbit_coupling": "Its shift is that of self-consistent two-component PBE0, in a triple-zeta basis with spin–orbit core potentials on heavy atoms. A light degenerate radical has its first-order lowering instead, and a free F, Cl or Br atom has its hydride's shift plus that lowering (an atom's from the DFT code's built-in PBE atom)."}, "check_against_measurements": "This reaction counts as unchecked, as the check had too few cases like it. On 30 measured exchange enthalpies (nearly all the mean, per ligand, of replacing all of a centre's halides, methyls or hydrides with HF or water), ωB97M-V is off by a mean of 5 kJ/mol (11%), and passes the marks that were set beforehand.", "check_of_the_search": "Of 139 random reactions that were searched again, with 2.5 times the effort and other random starts, 0 of 263 species and 2 of 32 saddles came out over 4 kJ/mol lower. The largest fall in a barrier was 41 kJ/mol (13%). The reaction enthalpies moved by a mean of 0.1 kJ/mol (0.04%). That leaves out 1 whose repeat hadn't ended.", "products_less_reactants": {"enthalpy_at_298_K_kJ_per_mol": {"ωB97M-V": 76.7, "PBE0-D3(BJ)": 76.4, "r²SCAN-D4": 81.2, "ωB97M(2)": 81.1}, "agreement": "The 4 values agree on its sign. They span 5 kJ/mol, or 6% of ωB97M-V's.", "its_parts_kJ_per_mol": {"ωB97M-V electronic energy": 64.3, "spin–orbit shift": -0.1, "PBE0-D3(BJ) zero-point energy": 20.4, "heating to 298 K": -7.9}, "PBE0-D3(BJ)_entropy_at_298_K_J_per_mol_K": 68, "ωB97M-V_Gibbs_energy_at_1_bar_kJ_per_mol": {"298 K": 56, "500 K": 40, "700 K": 25}, "D3(BJ)_dispersion's_part_of_PBE0's_value_kJ_per_mol": 31.0}, "barrier": {"path": "One step, in the reactant's spin, in which one molecule of the co-reactant binds to the centre, and passes a hydrogen to the leaving ligand's donor atom. No other mechanism was searched, and one may be faster.", "search": "It's the lowest found in 48 tries with the learned potential OrbMol-v2, refined in PBE0-D3(BJ). Only the potential's own saddle, which lies close by, was followed downhill to both sides.", "check_against_measurements": "This kind of step is unchecked, as the check had no such case. A check on 9 measured activation energies (of β-hydride elimination from alkyls of B, Al and Ga, and of the decay of SiH4, Si2H6 and GeH4) missed its marks, as only 5 gave a saddle in PBE0. With ωB97M-V added for such saddles, 9 of the same cases give one, and ωB97M-V is off by a mean of 10 kJ/mol (6.3%), and most on Si2H6, whose saddle lies under its products. Its changes between like molecules are 83% off, and too few are clear for a verdict.", "from_the_separate_reactants_to_the_saddle_without_tunnelling": {"enthalpy_at_298_K_kJ_per_mol": {"ωB97M-V": 110.8, "PBE0-D3(BJ)": 98.3, "r²SCAN-D4": 100.0, "ωB97M(2)": 107.4}, "agreement": "The 4 values agree on its sign. They span 12 kJ/mol, or 11% of ωB97M-V's.", "its_parts_kJ_per_mol": {"ωB97M-V electronic energy": 105.5, "spin–orbit shift": 0.5, "PBE0-D3(BJ) zero-point energy": 13.0, "heating to 298 K": -8.3}, "PBE0-D3(BJ)_entropy_at_298_K_J_per_mol_K": -128, "ωB97M-V_Gibbs_energy_at_1_bar_kJ_per_mol": {"298 K": 149, "500 K": 175, "700 K": 203}, "D3(BJ)_dispersion's_part_of_PBE0's_value_kJ_per_mol": -8.2}, "saddle_in_PBE0-D3(BJ)": {"imaginary_wavenumber_cm⁻¹": 1117, "breaking": [{"bond": "H–H", "length_Å": 0.991, "order": 0.47}, {"bond": "Ta–N", "length_Å": 2.148, "order": 0.59}], "forming": [{"bond": "N–H", "length_Å": 1.363, "order": 0.34}, {"bond": "Ta–H", "length_Å": 2.061, "order": 0.24}], "moving_hydrogen's_intrinsic_charge_e": 0.17, "centre's_intrinsic_charge_e": 1.32, "atoms_Å": "Ta 0.000 0.000 0.000; C 1.723 1.677 3.024; C 0.691 2.300 2.084; C -0.479 2.856 2.895; C 1.342 3.423 1.277; N 0.203 1.304 1.181; H 1.275 0.856 3.589; H 2.101 2.417 3.733; H 2.562 1.281 2.452; H -0.141 3.626 3.593; H -0.960 2.059 3.465; H -1.226 3.295 2.230; H 0.618 3.862 0.589; H 2.174 3.031 0.691; H 1.717 4.209 1.937; C 2.567 -1.132 -2.859; C 2.698 -0.473 -1.497; N 1.705 -0.957 -0.545; C 2.204 -2.123 0.175; C 3.099 -1.776 1.355; H 1.605 -0.874 -3.309; H 2.619 -2.220 -2.778; H 3.360 -0.805 -3.537; H 2.607 0.607 -1.611; H 3.706 -0.650 -1.101; H 2.756 -2.768 -0.522; H 1.365 -2.718 0.537; H 3.950 -1.166 1.046; H 3.489 -2.680 1.830; H 2.537 -1.209 2.100; C -0.476 -2.517 3.265; C -1.219 -1.472 2.447; N -0.857 -1.455 1.042; C -1.205 -2.658 0.303; C -2.691 -2.978 0.269; H -0.755 -2.438 4.317; H 0.603 -2.371 3.185; H -0.706 -3.534 2.941; H -1.006 -0.480 2.844; H -2.301 -1.627 2.560; H -0.842 -2.542 -0.727; H -0.663 -3.528 0.697; H -3.265 -2.122 -0.091; H -2.879 -3.824 -0.395; H -3.070 -3.244 1.256; C -3.714 0.920 0.082; C -2.626 1.599 -0.733; N -1.616 0.686 -1.237; C -1.992 -0.181 -2.341; C -2.521 0.540 -3.570; H -4.426 1.657 0.458; H -3.279 0.394 0.934; H -4.273 0.196 -0.516; H -2.109 2.328 -0.105; H -3.079 2.158 -1.560; H -1.090 -0.738 -2.631; H -2.716 -0.940 -2.019; H -2.667 -0.170 -4.386; H -3.481 1.021 -3.379; H -1.817 1.305 -3.904; H 0.589 1.122 -1.625; H -0.400 1.173 -1.612"}}, "rates": {"method": "Transition-state theory for this one path, with no tunnelling or recrossing, for a free precursor molecule in 100 Pa of the co-reactant. It's capped where the step or its reverse would outrun the collisions of hard spheres 5 Å across. It's the forward rate alone, in the high-pressure limit, so a small molecule at a reactor's pressure can be far slower, and a surface far faster. The rates aren't checked against measurements, and an error of 10 kJ/mol changes one 8-fold at 300 °C. The methods share their entropies, whose error can be tenfold too, and isn't in the spread.", "200 °C": {"log10_of_the_rate_per_s": {"ωB97M-V": -9.0, "PBE0-D3(BJ)": -7.6, "r²SCAN-D4": -7.8, "ωB97M(2)": -8.6}, "spread_across_methods_in_powers_of_ten": 1.4, "in_ωB97M-V": {"set_by": "the saddle", "ΔH_kJ_per_mol": 108, "log10_of_the_prefactor_of_exp(−ΔH/RT)_per_s": 2.9}}, "300 °C": {"log10_of_the_rate_per_s": {"ωB97M-V": -6.8, "PBE0-D3(BJ)": -5.7, "r²SCAN-D4": -5.8, "ωB97M(2)": -6.5}, "spread_across_methods_in_powers_of_ten": 1.1, "in_ωB97M-V": {"set_by": "the saddle", "ΔH_kJ_per_mol": 107, "log10_of_the_prefactor_of_exp(−ΔH/RT)_per_s": 2.9}}, "400 °C": {"log10_of_the_rate_per_s": {"ωB97M-V": -5.3, "PBE0-D3(BJ)": -4.3, "r²SCAN-D4": -4.5, "ωB97M(2)": -5.0}, "spread_across_methods_in_powers_of_ten": 1.0, "in_ωB97M-V": {"set_by": "the saddle", "ΔH_kJ_per_mol": 106, "log10_of_the_prefactor_of_exp(−ΔH/RT)_per_s": 2.9}}}, "species": [{"species": "Ta(NtBu)(NEt2)3", "name": "(tert-butylimido)tris(diethylamido)tantalum (TBTDET)", "formula": "C16H39N4Ta", "spin": "singlet", "starts_relaxed": {"by the learned potential": 68, "by DFT, until clearly higher": 2}, "in_PBE0-D3(BJ)": {"bonds_to_the_centre": [{"ligand": "NtBu", "count": 1, "distances_Å": {"Ta–N": 1.771}, "bond_order": 2.03, "relaxed_force_constant_N_per_m": 733, "ligand's_intrinsic_charge_e": -0.42}, {"ligand": "NEt2", "count": 2, "distances_Å": {"Ta–N": 1.992}, "bond_order": 0.95, "relaxed_force_constant_N_per_m": 332, "ligand's_intrinsic_charge_e": -0.3}, {"ligand": "NEt2", "count": 1, "distances_Å": {"Ta–N": 2.004}, "bond_order": 0.91, "relaxed_force_constant_N_per_m": 311, "ligand's_intrinsic_charge_e": -0.33}], "angles_degrees": {"N–Ta–N": [108, 110, 111]}, "centre's_charge_e": {"intrinsic": 1.37, "Bader": 2.55}, "dipole_moment_D": 1.63, "highest_filled_level_eV": -5.66, "orbital_gap_eV": 5.39, "zero_point_energy_kJ_per_mol": 1424.6, "entropy_at_298_K_J_per_mol_K": 795, "strongest_harmonic_infrared_bands_[cm⁻¹,km/mol]": [[1344, 386], [2990, 181], [3048, 213], [3124, 280], [3131, 226]], "atoms_Å": "Ta 0.000 0.000 0.000; C 0.859 3.814 0.607; C 1.082 2.603 1.514; C 2.575 2.450 1.807; C 0.326 2.798 2.829; N 0.607 1.427 0.855; H 1.384 3.675 -0.340; H 1.225 4.729 1.078; H -0.203 3.936 0.391; H 2.962 3.328 2.331; H 3.136 2.329 0.879; H 2.749 1.569 2.427; H 0.470 1.935 3.481; H -0.743 2.910 2.643; H 0.680 3.690 3.352; C 3.191 -0.200 -2.725; C 2.830 -0.259 -1.249; N 1.523 -0.829 -0.982; C 1.363 -2.220 -1.364; C 2.277 -3.186 -0.627; H 2.442 0.367 -3.283; H 3.264 -1.193 -3.172; H 4.158 0.290 -2.857; H 2.834 0.750 -0.838; H 3.611 -0.812 -0.710; H 1.492 -2.342 -2.449; H 0.325 -2.518 -1.166; H 3.327 -3.011 -0.868; H 2.044 -4.217 -0.901; H 2.152 -3.075 0.452; C -1.824 -0.484 3.474; C -0.622 -1.138 2.808; N -0.742 -1.251 1.367; C -1.680 -2.260 0.907; C -1.244 -3.695 1.169; H -1.672 -0.410 4.553; H -2.741 -1.053 3.310; H -1.972 0.521 3.077; H -0.449 -2.126 3.254; H 0.269 -0.548 3.024; H -2.673 -2.095 1.346; H -1.831 -2.130 -0.173; H -1.163 -3.902 2.236; H -1.971 -4.396 0.753; H -0.272 -3.895 0.715; C -2.804 2.047 0.117; C -2.285 1.721 -1.269; N -1.440 0.540 -1.285; C -1.562 -0.240 -2.501; C -1.001 0.442 -3.739; H -3.430 2.942 0.095; H -1.976 2.226 0.805; H -3.396 1.218 0.511; H -1.758 2.595 -1.674; H -3.140 1.544 -1.934; H -1.044 -1.199 -2.372; H -2.619 -0.495 -2.668; H -1.112 -0.195 -4.620; H -1.518 1.382 -3.938; H 0.059 0.660 -3.599"}}, {"species": "H2", "name": "hydrogen", "formula": "H2", "smiles": "[H][H]", "spin": "singlet"}, {"species": "Ta(NtBu)H(NEt2)2", "name": "(tert-butylimido)bis(diethylamido)hydridotantalum", "formula": "C12H30N3Ta", "spin": "singlet", "starts_relaxed": {"by the learned potential": 48, "by DFT, until clearly higher": 2}, "in_PBE0-D3(BJ)": {"bonds_to_the_centre": [{"ligand": "NtBu", "count": 1, "distances_Å": {"Ta–N": 1.767}, "bond_order": 2.05, "relaxed_force_constant_N_per_m": 743, "ligand's_intrinsic_charge_e": -0.4}, {"ligand": "H", "count": 1, "distances_Å": {"Ta–H": 1.792}, "bond_order": 0.78, "relaxed_force_constant_N_per_m": 184, "ligand's_intrinsic_charge_e": -0.33}, {"ligand": "NEt2", "count": 1, "distances_Å": {"Ta–N": 1.982}, "bond_order": 1.01, "relaxed_force_constant_N_per_m": 348, "ligand's_intrinsic_charge_e": -0.27}, {"ligand": "NEt2", "count": 1, "distances_Å": {"Ta–N": 1.971}, "bond_order": 1.01, "relaxed_force_constant_N_per_m": 349, "ligand's_intrinsic_charge_e": -0.24}], "angles_degrees": {"H–Ta–N": [103, 106, 107], "N–Ta–N": [109, 113, 117]}, "centre's_charge_e": {"intrinsic": 1.24, "Bader": 2.41}, "dipole_moment_D": 2.87, "highest_filled_level_eV": -6.24, "orbital_gap_eV": 5.92, "zero_point_energy_kJ_per_mol": 1078.9, "entropy_at_298_K_J_per_mol_K": 661, "strongest_harmonic_infrared_bands_[cm⁻¹,km/mol]": [[1344, 340], [1801, 193], [3021, 105], [3044, 104], [3129, 213]], "atoms_Å": "Ta 0.000 0.000 0.000; C -3.448 -0.355 -1.843; C -2.343 -1.397 -1.665; C -2.903 -2.612 -0.927; C -1.818 -1.824 -3.036; N -1.268 -0.827 -0.911; H -3.847 -0.055 -0.872; H -3.052 0.531 -2.342; H -4.269 -0.756 -2.442; H -3.265 -2.324 0.062; H -2.131 -3.372 -0.800; H -3.734 -3.052 -1.484; H -1.405 -0.964 -3.564; H -2.618 -2.258 -3.642; H -1.027 -2.567 -2.925; H 0.609 1.219 -1.164; C -3.126 0.432 2.194; C -2.223 1.427 1.485; N -0.821 1.029 1.482; C -0.133 1.344 2.726; C 0.343 2.786 2.802; H -3.078 -0.535 1.690; H -2.830 0.288 3.235; H -4.162 0.777 2.186; H -2.557 1.546 0.453; H -2.318 2.416 1.950; H -0.791 1.126 3.576; H 0.724 0.675 2.847; H -0.487 3.485 2.689; H 1.061 2.995 2.006; H 0.822 2.987 3.763; C 3.829 -0.235 0.210; C 2.539 -0.288 1.010; N 1.517 -1.169 0.466; C 1.880 -2.566 0.456; C 0.735 -3.466 0.055; H 3.620 0.044 -0.824; H 4.339 -1.199 0.212; H 4.511 0.502 0.639; H 2.753 -0.552 2.057; H 2.137 0.744 1.044; H 2.723 -2.732 -0.225; H 2.237 -2.846 1.459; H -0.108 -3.355 0.739; H 0.382 -3.217 -0.946; H 1.056 -4.509 0.063"}}, {"species": "HNEt2", "name": "diethylamine", "formula": "C4H11N", "smiles": "CCNCC", "spin": "singlet"}], "run_times": ["search over shapes, conformers and spins, with the learned potential OrbMol-v2, 4 runs (2 to 60 atoms): 10 to 1,004 s each on 4 vCPUs (AMD EPYC, Intel Xeon).", "PBE0-D3(BJ) relaxations and vibrations, in the DFT code (60 atoms): 1,046 s on 32 vCPUs (AMD EPYC).", "single points in four functionals, with PBE0's charges and bond orders, in the DFT code, 2 runs (60 to 62 atoms): 303 to 664 s each on 32 vCPUs (AMD EPYC).", "PBE0-D3(BJ) relaxations and vibrations, in the DFT code, 2 runs (2 to 16 atoms): 3 to 40 s each on 4 vCPUs (AMD EPYC).", "single points in four functionals, with PBE0's charges and bond orders, in the DFT code, 2 runs (2 to 16 atoms): 10 to 66 s each on 4 vCPUs (AMD EPYC).", "PBE0-D3(BJ) relaxations and vibrations, in the DFT code (46 atoms): 813 s on 16 vCPUs (AMD EPYC).", "single points in four functionals, with PBE0's charges and bond orders, in the DFT code (46 atoms): 293 s on 16 vCPUs (AMD EPYC).", "PBE0 single points without and with spin–orbit coupling, in the DFT code, 2 runs (60 to 62 atoms): 28 to 58 s each on 32 vCPUs (AMD EPYC).", "PBE0 single points without and with spin–orbit coupling, in the DFT code, 2 runs (2 to 16 atoms): 3 to 6 s each on 4 vCPUs (AMD EPYC).", "PBE0 single points without and with spin–orbit coupling, in the DFT code (46 atoms): 24 s on 16 vCPUs (AMD EPYC).", "search for the saddle point, with the learned potential OrbMol-v2 (62 atoms): 6,279 s on 4 vCPUs (AMD EPYC).", "PBE0-D3(BJ) saddle search and vibrations, in the DFT code (62 atoms): 923 s on 32 vCPUs (AMD EPYC)."]}